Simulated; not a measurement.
{"step": "cyclo[CCCH2CH2CCHCH2CH2]* + O* → cyclo[CCCH2CH2CCCH2CH2]* + OH*", "face": "Ir(100)", "about": "Part of a network of reactions for the thermal atomic layer deposition of Ir on itself. The slab was cut from the crystal at rev-vdW-DF2's lattice (a = 3.859 Å), and is 7.7 Å thick, with its lowest 60% of atoms held. In rev-vdW-DF2 its surface energy is 22% above that of the lowest face that was tried, (111). In rev-vdW-DF2's tests of this slab with Cl, CO and an adatom, a finer k-mesh than the energies' moved an energy of adsorption by up to 0.009 eV (0.5%), a wider cell (where the site was the same) by 0.02 eV (0.9%), and more held layers by 0.06 eV (3.3%), where the percentages are of those energies' mean size. This face is as it was cut. A real clean Ir(100) takes on a denser, nearly hexagonal top layer, which many adsorbates undo, and which wasn't calculated.", "method": "Plane-wave PAW DFT in our DFT code. rev-vdW-DF2 made the structures and vibrations, from starts that learned potentials proposed, and r²SCAN+rVV10, optB88-vdW and RPBE are single points on those structures. optB88-vdW is close kin to rev-vdW-DF2, so their agreement shows little, and RPBE has no dispersion, so it binds large fragments too weakly. A star marks what is adsorbed. Each fragment is alone in its cell on a clean face, where a film that grows is crowded and rough. Energies are electronic, with no zero-point energy unless they say so. The slab is Ir80, with its lowest 48 atoms held, in a cell of 1.19 nm² by 25 Å, with a dipole correction. Its k-mesh is 2×2 shifted for structures and 3×3 shifted for energies, which are extrapolated from a Gaussian smearing of 0.2 eV. Each energy had a search for lower electronic states. rev-vdW-DF2's also tested for a magnet, and the other methods have spin only where it found one. Wavenumbers are with the slab held still, so by the reduced mass the stretch of a bond to one of its atoms is too low, by up to about half where that atom is much the lighter. Reactants and products are each at their lowest found, and apart, from runs that aren't among those timed here. Atoms count as bonded within 1.22 times the sum of their covalent radii plus 0.1 Å, and hollows of different stacking aren't told apart.", "search": "The learned potential PET-MAD began 18 scans and 40 guesses with the bonds half made, and refined the lowest, which it also tried at 24 other places. Another learned potential climbed from 32 copies of the lowest tops. DFT tried 4 of the lowest paths, and a lower one may exist. Moves between sites and conformers are taken to be faster than the step. One calculator jumped between all these structures, which is the likely cause of any warning on its trajectory's energy.", "known_errors": ["Against 15 barriers of small molecules on Ru, Rh, Ir and NiAl, derived from measurements (three are those of functionals that match molecular beams, one of them RPBE), the mean absolute error was 0.41 eV (46% of the mean size) in rev-vdW-DF2, 0.50 (55%) in r²SCAN+rVV10, 0.35 (39%) in optB88-vdW and 0.16 (18%) in RPBE. On average rev-vdW-DF2 put the 7 from the gas 0.56 eV (77%) too low, the 5 splittings on the surface 0.29 eV (31%) too low and the 3 recombinations 0.28 eV (22%) too high. In rev-vdW-DF2, 29 differences between them of over 0.2 eV (0.87 on average) were 58% off, and 86% had the right sign. So rev-vdW-DF2 missed our pass mark (0.2 eV and 25%, with differences under 50% off and 85% right in sign). RPBE met it. Trends between faces are barely tested. No measured case had a halogen, a precursor or a large ligand, or was on Mo or a silicide.", "A random 162 steps were searched again on PET-MAD alone, about three times as hard and from another seed. In rev-vdW-DF2 its top was over 0.1 eV lower (about 14% of a typical barrier) in 24, and that much higher in 11. Only 10 of the lower ones were converged saddles that lead to the products, and those were at most 0.5 eV lower.", "As a test of the program alone, VASP made r²SCAN+rVV10 single points on the same structures for 1099 steps of smaller fragments without spin. Its barriers differed from our DFT code's by a mean 0.004 eV (0.6% of their mean size), and by at most 0.03."], "outcome": "The top is a saddle that was converged on DFT's forces, with a negative curvature along its mode. DFT relaxations from its two sides gave the structures before and after it. Those could stop at 0.05 eV/Å, so either may be a shelf and no true minimum.", "top_above_the_reactants_eV": {"rev-vdW-DF2": 1.12, "r²SCAN+rVV10": 1.24, "optB88-vdW": 1.18, "RPBE": 1.12, "range": "0.12 eV, 10% of their mean size (0.12 eV without RPBE)"}, "reaction_energy_eV": {"rev-vdW-DF2": -0.59, "r²SCAN+rVV10": -0.54, "optB88-vdW": -0.54, "RPBE": -0.52, "range": "0.07 eV, 13% of their mean size (0.05 eV without RPBE)", "signs": "agree"}, "rates": {"about": "By transition-state theory, at kT/h over the highest in free energy of the top and the two sides, with no tunnelling, diffusion or count of equivalent paths. Where two fragments meet, a constant is per site, and is to be multiplied by both coverages. The adsorbate's atoms vibrate harmonically on a rigid slab, with imaginary modes and those under 50 cm⁻¹ raised to that, which understates the entropy of what is loosely bound.", "°C": [200, 300, 400], "forward": {"rev-vdW-DF2_zero_point_change_to_the_top_eV": -0.13, "rev-vdW-DF2_prefactor_over_the_top_at_300_°C_per_s": "7.1e+12", "log10_rate_constant_per_s": {"rev-vdW-DF2": [2.2, 4.1, 5.5], "r²SCAN+rVV10": [0.9, 3.1, 4.6], "optB88-vdW": [1.6, 3.6, 5.0], "RPBE": [2.3, 4.2, 5.5], "range": [1.4, 1.1, 0.9], "range_without_RPBE": [1.3, 1.0, 0.9]}}, "backward": {"rev-vdW-DF2_zero_point_change_to_the_top_eV": -0.14, "rev-vdW-DF2_prefactor_over_the_top_at_300_°C_per_s": "9.2e+12", "log10_rate_constant_per_s": {"rev-vdW-DF2": [-3.9, -0.9, 1.2], "r²SCAN+rVV10": [-4.7, -1.6, 0.6], "optB88-vdW": [-3.9, -0.9, 1.2], "RPBE": [-3.1, -0.2, 1.8], "range": [1.6, 1.4, 1.2], "range_without_RPBE": [0.8, 0.7, 0.6]}}}, "in_rev-vdW-DF2": {"apart": {"cyclo[CCCH2CH2CCHCH2CH2]*": "C to 2 Ir (×3); C to 1 Ir", "O*": "O to 2 Ir", "cyclo[CCCH2CH2CCCH2CH2]*": "C to 2 Ir (×4)", "OH*": "O to 2 Ir"}, "along_the_path": {"before": {"eV_against_the_top_on_the_structures_mesh": -0.34, "parting_C9–H10_Å": 1.1, "forming_H10–O18_Å": 2.1, "bonded": "C to 2 Ir (×3); C to 1 Ir; O to 1 Ir"}, "top": {"eV_against_the_top_on_the_structures_mesh": 0.0, "parting_C9–H10_Å": 1.27, "forming_H10–O18_Å": 1.38, "bonded": "C to 2 Ir (×4); O to 1 Ir"}, "after": {"eV_against_the_top_on_the_structures_mesh": -1.57, "parting_C9–H10_Å": 3.0, "forming_H10–O18_Å": 0.98, "bonded": "C to 2 Ir (×4); O to 2 Ir"}}, "at_the_top": {"bonds_to_the_slab_Å": {"C1–Ir(s)": [2.05, 2.21], "C2–Ir(s)": [2.04, 2.18], "C9–Ir(s)": [2.22, 2.3], "C11–Ir(s)": [2.05, 2.11], "O18–Ir(s)": [1.83]}, "own_bonds_Å": {"C1–C2": 1.44, "C2–C3": 1.53, "C3–C6": 1.56, "C6–C9": 1.53, "C9–H10": 1.27, "C9–C11": 1.48, "C11–C12": 1.53, "C1–C15": 1.53, "C12–C15": 1.56}, "bader_charge_e": -1.07, "bader_charges_e": {"C1": -0.22, "C2": -0.23, "C3": 0.04, "C6": 0.04, "C9": -0.32, "C11": -0.22, "C12": 0.04, "C15": 0.04, "O18": -0.75}, "work_function_eV": {"clean": 5.81, "with_it": 4.81}, "d_band_centre_of_the_bonded_atoms_when_clean_eV": -2.02, "largest_move_of_a_slab_atom_Å": 0.19, "wavenumbers_cm-1": "1110i 126 153 164 179 216 257 292 295 310 359 370 416 517 536 561 609 664 689 730 771 795 830 849 895 951 963 983 1016 1047 1053 1123 1147 1164 1178 1207 1226 1246 1264 1282 1283 1298 1403 1415 1428 1446 2920 2925 2936 2946 2959 2971 2996 2999", "structure_Å": "C1 0.00 0.00 1.64; C2 0.98 -1.05 1.62; C3 1.13 -2.00 2.80; H4 1.36 -1.42 3.71; H5 1.99 -2.65 2.62; C6 -0.14 -2.89 3.02; H7 0.19 -3.91 3.23; H8 -0.68 -2.55 3.92; C9 -1.12 -2.93 1.85; H10 -1.95 -3.89 1.95; C11 -2.05 -1.79 1.67; C12 -2.16 -0.73 2.76; H13 -2.39 -1.22 3.73; H14 -3.01 -0.07 2.53; C15 -0.87 0.15 2.88; H16 -1.16 1.20 3.00; H17 -0.29 -0.13 3.77; O18 -3.15 -4.56 1.90; Ir(s) -0.55 1.18 0.06; Ir(s) -0.57 -1.57 0.19; Ir(s) 2.17 -1.54 0.04; Ir(s) -0.54 -4.29 0.08; Ir(s) -3.32 -1.59 0.09; Ir(s) -3.40 -4.38 0.10"}}, "run_times": ["a search for a fragment's poses with the learned potential PET-MAD (97 atoms): 704 s on 16 vCPUs (Intel Xeon).", "a search for a step's saddles with the learned potential PET-MAD (98 atoms): 2,676 s on 16 vCPUs (AMD EPYC).", "rev-vdW-DF2 search for a saddle and its ends in our DFT code, with the learned potential PET-MAD choosing the steps, 2 runs (98 atoms): 834 to 1,215 s each on 16 vCPUs (AMD EPYC).", "rev-vdW-DF2 relaxation of a slab in our DFT code (80 atoms): 58 s on 16 vCPUs (Intel Xeon).", "rev-vdW-DF2 single point on a slab in our DFT code, with a search for lower electronic states, 3 runs (80 to 98 atoms): 29 to 1,505 s each on 16 vCPUs (AMD EPYC, Intel Xeon).", "r²SCAN+rVV10 single point on a slab in our DFT code, with a search for lower electronic states, 2 runs (80 to 98 atoms): 193 to 339 s each on 16 vCPUs (AMD EPYC).", "optB88-vdW single point on a slab in our DFT code, with a search for lower electronic states, 2 runs (80 to 98 atoms): 49 to 78 s each on 16 vCPUs (AMD EPYC).", "RPBE single point on a slab in our DFT code, with a search for lower electronic states, 2 runs (80 to 98 atoms): 56 to 76 s each on 16 vCPUs (AMD EPYC, Intel Xeon).", "searches for saddles and their ends with a learned potential, and not DFT (98 atoms): 10 s on one shared H100.", "rev-vdW-DF2 force constants of an adsorbate by finite differences in our DFT code, 3 runs (98 atoms): 770 to 1,049 s each on 16 vCPUs (AMD EPYC)."]}